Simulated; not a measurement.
{"formula": "MnCr2VTe6", "space_group": "R3", "property": "Bader charges", "method": {"name": "r²SCAN+rVV10, with Bader's analysis of the density", "program": "our DFT code", "known_error": "In our tests on over 100 crystals, our DFT code's and VASP's mean charges of an element differed by 0.01 e in the median, and by about 0.3 e at most, in perchlorates, where our DFT code's match a calculation with all the electrons."}, "notes": ["A Bader charge is not an oxidation state: in a salt it's usually smaller, and in an alloy it also counts how the atoms share the space.", "Our own script averages the atoms' charges, and gives any maximum of the density on a bond between two like atoms of a non-metal or metalloid to those atoms.", "Electrons between the atoms, as in an electride, count as an atom's unless the density has a maximum there.", "The values leave out spin–orbit coupling.", "The remaining notes are on the crystal's structure and ground state.", "r²SCAN+rVV10 can give a metal moments that are too large, or that the real one lacks, and can choose the wrong order."], "values": {"mean_charges_e": {"Mn": 0.93, "Cr": 0.99, "V": 1.12, "Te": -0.67}, "mean_basin_volumes_Å3": {"Mn": 12.9, "Cr": 12.5, "V": 12.3, "Te": 34.0}}, "structure": {"cell": {"a": 6.936, "c": 18.288}, "sites": [["Mn", "3a", 0, 0, 0], ["Cr", "3a", 0, 0, 0.1876], ["Cr", "3a", 0, 0, 0.6876], ["V", "3a", 0, 0, 0.4977], ["Te", "9b", -0.0017, 0.3154, 0.095], ["Te", "9b", 0.0195, 0.669, 0.2607]], "relaxed_in": "r²SCAN+rVV10", "starting_structure": "a calculated one from the Alexandria database"}, "ground_state": {"method": "r²SCAN+rVV10", "program": "our DFT code", "energy_above_hull_meV_per_atom": 64, "magnetic_order": "ferromagnetic"}, "run_times": {"this_property": ["Our DFT code, r²SCAN+rVV10 single point with Bader charges (10 atoms, 7×7×7 k-mesh, spin-polarised): 74 s on 16 vCPUs (AMD EPYC)."]}}